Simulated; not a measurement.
{"formula": "Zn4O(AsO4)2", "space_group": "P2_1/c", "property": "elastic stiffness", "method": {"name": "r²SCAN, from the stresses under strains of about 1% with the atoms relaxed, at 0 K", "program": "dft", "known_error": "In our tests of r²SCAN on semiconductors and insulators without moments, the bulk modulus was typically 6% from the measured one (167 crystals), and the shear modulus 4%, mostly too high (57)."}, "notes": ["The constants are the independent ones, in Voigt's notation, with x along a and y in the plane of a and b.", "The first three moduli are a polycrystal's, as Hill's means of Reuss's and Voigt's bounds, and they give the sound speeds and the Debye temperature. The hydrostatic bulk modulus is a single crystal's, in the limit of zero pressure. The minimum conductivity is Cahill's estimate of what vibrations alone would carry in the same solid fully disordered, at high temperature, and isn't the crystal's.", "An elastically stable crystal can still have unstable vibrations.", "The remaining notes are on the crystal's structure and ground state.", "The gap of an oxide of Zn, Cd, In or tetravalent Sn in r²SCAN is often half the real one."], "structure": {"cell": {"a": 9.798, "b": 8.184, "c": 10.41, "beta": 120.9}, "sites": [["Zn", "4e", 0.0162, 0.1927, 0.0059], ["Zn", "4e", 0.295, 0.7428, 0.9578], ["Zn", "4e", 0.3457, 0.1816, 0.5226], ["Zn", "4e", 0.3986, 0.0207, 0.8453], ["As", "4e", 0.0013, 0.5166, 0.2146], ["As", "4e", 0.3431, 0.5048, 0.7348], ["O", "4e", 0.022, 0.0001, 0.1363], ["O", "4e", 0.055, 0.6572, 0.8867], ["O", "4e", 0.1053, 0.1709, 0.4043], ["O", "4e", 0.1931, 0.5725, 0.2838], ["O", "4e", 0.2604, 0.6631, 0.6154], ["O", "4e", 0.278, 0.1799, 0.1547], ["O", "4e", 0.3246, 0.5244, 0.8869], ["O", "4e", 0.4545, 0.0147, 0.6927], ["O", "4e", 0.4947, 0.1742, 0.0087]], "relaxed_in": "r²SCAN", "starting_structure": "a measured one from the Crystallography Open Database"}, "values": {"bulk_modulus_GPa": 107, "shear_modulus_GPa": 40.3, "young_modulus_GPa": 107, "poisson_ratio": 0.33, "elastically_stable": true, "elastic_constants_GPa": {"C11": 190, "C12": 77.0, "C13": 94.2, "C22": 126, "C23": 77.0, "C33": 179, "C44": 45.1, "C55": 46.6, "C66": 33.7, "C15": -8.7, "C25": -1.3, "C35": -3.6, "C46": 9.9}, "density_g_per_cm3": 5.15, "hydrostatic_bulk_modulus_GPa": 104, "bulk_modulus_bounds_GPa": [104, 110], "shear_modulus_bounds_GPa": [39.1, 41.5], "universal_anisotropy_index": 0.37, "bulk_over_shear_modulus": 2.66, "young_moduli_along_x_y_z_GPa": [125, 83.0, 117], "linear_compressibilities_along_x_y_z_per_TPa": [2.02, 5.36, 2.23], "longitudinal_sound_speed_km_per_s": 5.59, "transverse_sound_speed_km_per_s": 2.8, "mean_sound_speed_km_per_s": 3.14, "debye_temperature_K": 409, "minimum_lattice_thermal_conductivity_W_per_m_K": 1.2}, "ground_state": {"method": "r²SCAN", "program": "dft", "energy_above_hull_meV_per_atom": 0, "magnetic_order": "none"}, "run_times": {"this_property": ["r²SCAN relaxation in a fixed cell for the elastic constants, 5 runs (60 atoms, 36 k-points, 5 steps): 31 to 62 s each on 16 vCPUs, summing to 4.1 min.", "r²SCAN relaxation in a fixed cell for the elastic constants, 4 runs (60 atoms, 36 k-points): from 4 s (2 steps) to 6 s (5 steps) on one H100 GPU, summing to 20 s.", "Together these used 66 vCPU-minutes and 20 s of an H100."]}}